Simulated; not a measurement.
{"formula": "V4Ru5Ir", "space_group": "C2/m", "property": "Mössbauer parameters", "of": {"nucleus": "193Ir"}, "method": {"name": "r²SCAN", "program": "dft", "known_error": "These runs use's own PAW data, which differ from the ground state's."}, "notes": ["Spin–orbit coupling is left out, which can move the gradients at and beside Ir. In our tests it moved some heavy elements' by next to nothing, and Bi's in Bi₂Se₃ by over half."], "values": {"sites": {"Ir": {"isomer_shift_mm_per_s": 1.45, "quadrupole_splitting_mm_per_s": -1.99, "Vzz_1e21_V_per_m2": -12.4, "asymmetry": 0.52, "Vzz_axis": "towards a neighbouring Ru"}}}, "structure": {"cell": {"a": 13.705, "b": 3.993, "c": 5.266, "beta": 110.26}, "sites": [["V", "4i", 0.1981, 0, 0.6375], ["V", "4i", 0.4128, 0, 0.1507], ["Ru", "2a", 0, 0, 0], ["Ru", "4i", 0.2079, 0, 0.1286], ["Ru", "4i", 0.3861, 0, 0.6449], ["Ir", "2c", 0, 0, 0.5]], "relaxed_in": "r²SCAN", "starting_structure": "a calculated one from the Alexandria database"}, "ground_state": {"method": "r²SCAN", "program": "dft", "energy_above_hull_meV_per_atom": 33, "magnetic_order": "none"}, "notes_on_the_results": {"notes": ["The parameters are for atoms at rest. Velocities are for the γ ray of 73 keV. The splitting has the sign of eQVzz, for the ground level's tabulated quadrupole moment Q of +751 mb (Stone, IAEA, INDC(NDS)-0833, 2021).", "By Löwdin's projections in the DFT code, Ir's d orbitals hold 7.91 electrons, and dxy + dx²−y² − (dxz + dyz)/2 − dz² is +0.01, with z along the axis of Vzz. These counts move charge from anions to cations, so they compare only between sites with like neighbours, and to about 0.03 electron. A positive imbalance makes Vzz more positive, but uneven p orbitals, which aren't counted, often outweigh it.", "The isomer shift is against Ir metal, from the density at the nucleus by a straight line that is fitted to the measured shifts of 7 sites. So few sites make the known error itself unsure, and five of them are complex ions, which we calculated in salts of our own choice."]}, "run_times": {"this_property": ["r²SCAN single point with electric field gradients (10 atoms, 3,087 k-points): 1.8 min on 16 vCPUs (Intel Xeon).", "r²SCAN single point with electric field gradients on a coarser k-mesh as a check (10 atoms, 1,500 k-points): 2.1 min on 4 vCPUs (Intel Xeon).", "r²SCAN single point (10 atoms, 800 k-points): 22 s on 16 vCPUs (AMD EPYC).", "Together these used 43 vCPU-minutes."]}}